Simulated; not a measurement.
{"formula": "RbLiPbSe2", "space_group": "C2/m", "property": "one free layer's structure and bands, and the energy to peel it off the crystal", "method": {"name": "r²SCAN+rVV10, with HSE06 for the gap that is marked so", "program": "dft", "known_error": "In our tests its exfoliation energies lay within the wide scatter of measurements for three crystals and 35% under the one measurement for a fourth, the gaps of 11 monolayers were on average a fifth narrower than tunnelling spectra give on a substrate (which itself narrows them), and the ionisation energies of three dichalcogenides were within 0.15 eV of the usual values on a substrate, so that with the narrow gaps their affinities came out 0.4 to 0.6 eV too large, while wide-gap BN's ionisation energy was 1.5 eV too small. Those tests were all without HSE06."}, "notes": ["X lies along the layer's a, and Y along its b.", "The layer's other figures leave out spin–orbit coupling.", "The layer was relaxed with about 14 Å of vacuum between its images, keeping its symmetry, and wasn't tested for distortions or unstable vibrations. Its cell is converged to about 0.3% by its stress, with any steps made between relaxations in fixed cells.", "The space group and the ground state are the bulk crystal's, as are the sizes of the errors in the later notes, though their warnings about the method hold for the layer too.", "The remaining notes are on the crystal's structure and ground state.", "Without spin–orbit coupling, the gap in r²SCAN+rVV10 of a compound of Pb, Bi or Po can be far wider than the real one, as it is in PbTe and Bi₂Te₃.", "With spin–orbit coupling a gap in r²SCAN+rVV10 is usually too narrow, so it needn't be nearer the real one than the gap without."], "caution": "Some of these results are doubtful; see the notes after them.", "structure": {"free_layer": {"layer_group_in_its_standard_setting": "p2_1/m11", "cell": {"a": 4.305, "b": 9.481, "gamma": 90.0}, "columns": ["element", "x", "y", "height_Å"], "atoms": [["Rb", 0.25, 0.8104, -1.27], ["Rb", 0.75, 0.1896, 1.27], ["Li", 0.25, 0.4346, -0.824], ["Li", 0.75, 0.5654, 0.824], ["Pb", 0.75, 0.2828, -3.019], ["Pb", 0.25, 0.7172, 3.019], ["Se", 0.75, 0.5379, -1.752], ["Se", 0.25, 0.1692, -1.495], ["Se", 0.75, 0.8308, 1.495], ["Se", 0.25, 0.4621, 1.752]], "relaxed_in": "r²SCAN+rVV10"}, "bulk_crystal": {"cell": {"a": 15.249, "b": 4.403, "c": 9.366, "beta": 87.24}, "sites": [["Rb", "4i", 0.1765, 0, 0.1919], ["Li", "4i", 0.193, 0, 0.5707], ["Pb", "4i", 0.4531, 0, 0.2678], ["Se", "4i", 0.1465, 0, 0.8381], ["Se", "4i", 0.3629, 0, 0.5296]], "relaxed_in": "r²SCAN+rVV10", "starting_structure": "a calculated one from the Alexandria database"}}, "values": {"exfoliation_energy_meV_per_Å2": 15.3, "exfoliation_energy_meV_per_atom": 63, "exfoliation_energy_from_a_better_stacking_meV_per_Å2": 16.1, "layer_band_gap_eV": 2.2, "layer_gap_is_direct": null, "layer_least_direct_gap_eV": 2.21, "layer_least_direct_gap_at": "Γ", "layer_band_gap_hse06_eV": 2.54, "layer_band_gap_with_spin_orbit_eV": 2.01, "layer_ionisation_energy_eV": 4.55, "layer_electron_affinity_eV": 2.35, "layer_magnetic_order": "none", "layer_thickness_between_outermost_nuclei_Å": 6.04, "layer_strain_when_freed_percent": {"least": -2.2, "greatest": 1.2}, "layer_spacing_in_the_crystal_Å": 7.62, "shortest_contact_between_layers_Å": 3.46}, "ground_state": {"method": "r²SCAN+rVV10", "program": "dft", "energy_above_hull_meV_per_atom": 42, "magnetic_order": "none"}, "notes_on_the_results": {"notes": ["By an estimate from runs of rigid layers, the crystal would gain 0.8 meV/Å² by sliding its layers to another stacking.", "The layer's gap comes out indirect, with its valence top at a point 0.3 of the way from Γ to X and its conduction bottom at Γ, but by under 0.1 eV, too little for the method to settle.", "In HSE06, by the DFT code, at the same positions and without spin–orbit coupling, the layer's gap is 2.54 eV, direct or nearly so. The crystal's gap in HSE06 is 2.06 eV.", "In the DFT code's r²SCAN+rVV10, the layer's gap is 2.01 eV with spin–orbit coupling and 2.20 eV without.", "The shortest contact between the crystal's layers is Pb–Se, which may be partly a chemical bond, unlike those in the van der Waals crystals of our tests."]}, "run_times": {"this_property": ["r²SCAN+rVV10 single point, 13 runs (10 atoms): from 9 s (60 k-points) to 19 s (15 k-points, cell with vacuum) on 4 vCPUs, summing to 2.6 min.", "r²SCAN+rVV10 relaxation in a fixed cell, 5 runs (10 atoms, 15 k-points, cell with vacuum): from 7 s (4 steps) to 19 s (5 steps) on 16 vCPUs, summing to 54 s.", "r²SCAN+rVV10 single point with band energies, 4 runs (10 atoms, cell with vacuum): from 10 s (12 k-points, bands at 18 k-points) to 14 s (12 k-points, bands at 41 k-points) on 16 vCPUs (AMD EPYC), summing to 50 s.", "HSE06 single point with band energies (10 atoms, 15 k-points, bands at 1 k-point, cell with vacuum): 17 s on 32 vCPUs (Intel Xeon).", "HSE06 single point with band energies (10 atoms, 30 k-points, bands at 3 k-points): 15 s on 16 vCPUs (AMD EPYC).", "r²SCAN+rVV10+SOC single point with band energies, 2 runs (10 atoms, 15 k-points, cell with vacuum): 30 s (with a search for the band edges over many further k-points) and 45 s (bands at 13 k-points) on 16 vCPUs (Intel Xeon).", "Together these used 71 vCPU-minutes."]}}